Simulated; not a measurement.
{"formula": "BAs", "space_group": "F-43m", "property": "doping limits", "method": {"name": "r²SCAN supercells of the charged native defects, at one k-point, corrected for their size, and set against HSE06's band edges, with the energies of some that come near setting a limit from a larger supercell of 128 atoms", "program": "VASP 6.6.1, with our DFT code for the band edges and the permittivity, and pydefect 0.10.1 for the correction", "known_error": "Where two crystals' limits differed by 0.75 eV or more, the one with the lower value had reached the higher measured carrier density in 26 of 26 p-type pairs, mostly against three oxides, and 36 of 47 n-type ones, and in wide gaps the limits can be too hopeful by 0.7 eV or more."}, "notes": ["The limits are from vacancies of B and As; interstitial B and As; the antisites As on B and B on As. Net charges are in brackets, with any spin. With its electrons paired, each is taken at its usual charges, or, if it has none, at growing charges of both signs, up to one that is too great for it, and beyond 4 only as far as its ions' full charges lead. Unpaired electrons are tried where one of those states has a level for them. A listed state needn't be the defect's stable one anywhere in the gap, and at a high charge may include carriers that the host traps beside it. The supercell has 54 atoms, and its images lie 10.1 Å apart. There, at one mean-value k-point, away from Γ, VASP relaxed 47 defect structures with PBEsol, and then, with r²SCAN, each defect's best at each charge that it held. A relaxation stops, often at its first step in the second functional, once it is predicted to gain under 4 meV more in the first or 8 meV in the second, and that gain is counted. One that runs out of steps may have up to 50 meV left. The size correction (after Kumagai and Oba) uses a static permittivity of 9.4.", "A limit is the Fermi level at which the first of these native defects costs nothing, and says nothing of whether a dopant dissolves or is shallow.", "The remaining notes are on the crystal's structure and ground state.", "The gap in r²SCAN is typically 20 to 30% too narrow, by our tests."], "structure": {"cell": {"a": 4.784}, "sites": [["B", "4a", 0, 0, 0], ["As", "4c", 0.25, 0.25, 0.25]], "relaxed_in": "r²SCAN", "starting_structure": "a measured one from the Crystallography Open Database"}, "values": {"host_band_gap_eV": 1.83, "p_type_limit_above_valence_band_eV": -0.98, "n_type_limit_below_conduction_band_eV": -0.2, "growth_for_these_limits": "the only one that competing phases leave"}, "ground_state": {"method": "r²SCAN", "program": "our DFT code", "energy_above_hull_meV_per_atom": 19, "magnetic_order": "none"}, "notes_on_the_results": {"notes": ["Aligned by the mean electrostatic potential, HSE06's valence-band top lies 0.30 eV below r²SCAN's, and its conduction-band bottom 0.16 eV above r²SCAN's, whose gap is 1.38 eV with the supercell's settings. The chemical potentials are bounded by the crystal's competing phases, calculated in our DFT code with r²SCAN at 0 K. Any lower form of its own formula is ignored. These energies put the crystal 19 meV per atom above its competing phases of other formulas, which is within the functional's error, so it is taken as level with them, which narrows the chemical potentials' range or fixes them.", "With r²SCAN, VASP also relaxed the defects that come within 0.2 eV of setting a limit in a larger supercell, of 128 atoms whose images lie 13.5 Å apart, and corrected them likewise. That changed their energies by −0.05 eV for As on B (2+), −0.04 eV for B on As (2−), −0.07 eV for the B vacancy (3−) and +0.11 eV for the B vacancy (2−, spin 1/2). The results include those changes, while the structures and the other defects' energies are the first cell's. The first cell alone gave a p-type limit of −1.00 eV and an n-type limit of −0.22 eV. In our tests, doubling the cell once more moved such defects' pinning levels by 0.03 eV on average, either way, and by 0.16 at most.", "p-type limit: −0.98 eV, counted from the valence-band top into the gap, and so inside the band. Only with the Fermi level there would As on B (2+) cost nothing. This is with chemical potentials, counted from the elements at 0 K, of −0.24 eV for B and 0.00 eV for As, in equilibrium with elemental As and solid B₆As from the Materials Project.", "In that growth, with the Fermi level at the valence-band top, the formation energies, in the order in which the donors would pin it, are 1.96 eV for As on B (2+), 7.40 eV for interstitial B (3+), 2.81 eV for As on B (+, spin 1/2), 8.80 eV for interstitial As (3+), 5.90 eV for interstitial B (2+, spin 1/2), 8.97 eV for interstitial As (2+, spin 1/2), 4.99 eV for the As vacancy (+), 5.79 eV for interstitial B (+) and 8.01 eV for interstitial As (+). Where a defect costs more at a greater charge, by these energies it never takes that charge with the Fermi level in the gap. As on B (2+) has 4 As at 2.33 Å, where B had 4 As at 2.07 Å.", "n-type limit: −0.20 eV, counted from the conduction-band bottom into the gap, and so inside the band. Only with the Fermi level there would B on As (2−) cost nothing. By HSE06's edges that is too near the edge to tell whether n-type doping is hindered. This is in the same growth.", "In that growth, with the Fermi level at the conduction-band bottom, the formation energies, in the order in which the acceptors would pin it, are 0.40 eV for B on As (2−), 0.95 eV for the B vacancy (3−), 0.91 eV for the B vacancy (2−, spin 1/2), 1.64 eV for B on As (−, spin 1/2), 6.98 eV for the As vacancy (3−, spin 1), 5.51 eV for the As vacancy (2−, spin 3/2), 10.52 eV for interstitial As (3−), 9.14 eV for interstitial As (2−, spin 1/2), 5.11 eV for the As vacancy (−, spin 1) and 8.20 eV for interstitial As (−). Where a defect costs more at a greater charge, by these energies it never takes that charge with the Fermi level in the gap. B on As (2−) has 4 B at 1.82 Å, where As had 4 B at 2.07 Å.", "The As vacancy (3+) and the As vacancy (2+) are left out, since each doesn't hold that charge here, and takes electrons from the valence band or from distant atoms. Whether a defect holds a charge was tested only in PBEsol or r²SCAN, so a state that is left out might be held with the Fermi level between r²SCAN's band edge and HSE06's. The p-type limit lies beyond r²SCAN's own band edge, so such a state could pin the Fermi level sooner. A hole or an electron in a wide orbital that is made of a band's own states is taken to move with that band's edge from r²SCAN to HSE06. The formation energies above include that change, which is 0.60 eV for interstitial B (3+), 0.31 eV for the As vacancy (3−, spin 1), 0.31 eV for interstitial As (3−), 0.16 eV for interstitial As (2−, spin 1/2) and 0.30 eV for B on As (−, spin 1/2). Far inside a band, a charge state that wasn't calculated can form first. So may one that the defect doesn't hold at the band's edge. Such a limit can therefore be too hopeful, by up to about 1 eV."]}, "run_times": {"this_property": ["Our DFT code, r²SCAN single point (2 atoms, 7×7×7 k-mesh): 3 s on 4 vCPUs (AMD EPYC).", "Our DFT code, HSE06 single point with band energies (2 atoms, 8×8×8 k-mesh, bands at 2 k-points): 8 s on 16 vCPUs (AMD EPYC).", "Our DFT code, r²SCAN single point with band energies (2 atoms, 9×9×9 k-mesh, bands at 4 k-points): 4 s on 4 vCPUs (AMD EPYC).", "Our DFT code, r²SCAN DFPT Γ-point phonons, permittivity and Born charges with their ground state (2 atoms, 7×7×7 k-mesh, 7×7×7 k-mesh for the density and further k-points of its own for the field's response): 9 s on 4 vCPUs (AMD EPYC).", "pydefect, finite-size charge corrections, 73 runs: 2 to 4 s each on 4 vCPUs, summing to 2.8 min.", "Its runs, timed or not, include those on the perfect crystal, and any on an element, but not those behind its hull of competing phases."]}}